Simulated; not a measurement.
{"formula": "Cs3AuS2", "space_group": "R-3c", "property": "relaxed structure and formation energy", "method": {"name": "r²SCAN+rVV10", "program": "dft"}, "notes": ["A learned potential took the relaxation's first steps, and DFT finished it. No distortion of lower symmetry was looked for, except any that an order of spins or orbitals brings, so the crystal may be unstable against one.", "The values with spin–orbit coupling rest on a further run, with no atom moved. All the others leave it out.", "The hull is built from a list of measured and predicted phases of these elements, in the same method. Most of those were relaxed by a learned potential and then loosely by DFT, which in a few left the potential's cell as it was.", "In our tests the cohesive energies of 22 transition metals missed by 0.4 eV per atom on average, and a compound carries its elements' errors in proportion.", "The formation energy is relative to bcc Cs, fcc Au and orthorhombic S₈.", "The gap in r²SCAN+rVV10 is typically 20 to 30% too narrow, by our tests."], "structure": {"cell": {"a": 9.405, "c": 18.465}, "sites": [["Cs", "18e", 0.2822, 0, 0.25], ["Au", "6b", 0, 0, 0], ["S", "12c", 0, 0, 0.1254]], "relaxed_in": "r²SCAN+rVV10", "before_relaxation": {"source": "a calculated one, made by putting other elements into a structure from the Materials Project or the Crystallography Open Database and relaxing it with the learned potential PET-OMat", "space_group": "R-3c", "cell": {"a": 9.592, "c": 18.78}, "sites": [["Cs", "18e", 0.2838, 0, 0.25], ["Au", "6b", 0, 0, 0], ["S", "12c", 0, 0, 0.1245]]}}, "values": {"formation_energy_eV_per_atom": -1.131, "energy_above_hull_meV_per_atom": 0, "cohesive_energy_eV_per_atom": 3.18, "band_gap_eV": 2.53, "gap_is_direct": true, "least_direct_gap_eV": 2.53, "density_g_per_cm3": 4.65, "volume_Å3_per_atom": 39.29, "magnetic_order": "none", "formation_energy_with_spin_orbit_eV_per_atom": -1.128, "band_gap_with_spin_orbit_eV": 2.45, "least_direct_gap_with_spin_orbit_eV": 2.45, "dimensions_of_bonding": 3, "is_polar": false, "nearest_neighbours_Å": {"Au–S": 2.31, "Cs–S": 3.49}, "neighbours": {"Cs": "4 S (2 at 3.49 and 2 at 3.51 Å) [CsS₄, with angles of 82, 107, 108 and 126°]", "Au": "2 S at 2.31 Å (180° apart)", "S": "1 Au at 2.31 Å and 6 Cs (3 at 3.49 and 3 at 3.51 Å)"}, "shortest_distances_of_other_pairs_Å": {"Cs–Au": 3.73}, "lowest_mixture_of_other_formulas": [{"formula": "Cs2S", "space_group": "Pnma", "share_of_atoms": 0.5, "formation_energy_eV_per_atom": -1.279, "structure_is_from": "the Materials Project"}, {"formula": "CsAuS", "space_group": "Cmcm", "share_of_atoms": 0.5, "formation_energy_eV_per_atom": -0.89, "structure_is_from": "the Materials Project"}], "energy_above_that_mixture_meV_per_atom": -47}, "notes_on_the_results": {"notes": ["Learned potentials relaxed some other structures of this formula and put them higher, and DFT didn't calculate them. The nearest is in space group Ibam, and is estimated to lie about 90 meV per atom higher.", "The relaxed crystal is itself among the listed phases, one built by analogy with a form of Na₃AuS₂.", "No moments survive from a start with parallel spins.", "The band gap is direct, at Γ."], "on_the_method": {"known_error": "On compounds with a large volume per atom in our tests, it missed measured formation enthalpies by 0.06 eV per atom and volumes by 1.7% on average. Its competing phases and elements may have used any of our builds. Put on one zero, their energies agreed within 0.13 meV per atom in nine of ten, but about one magnetic run in fifty ended in another state."}}, "run_times": {"relaxation_and_ground_state": ["r²SCAN+rVV10 single point, 2 runs (12 atoms, 3×3×3 k-mesh): 5 s and 13 s (spin-polarised) on 4 vCPUs (Intel Xeon 6975P-C).", "r²SCAN+rVV10 relaxation, 2 runs (12 atoms): 10 s (80 k-points, 2 steps) and 34 s (3×3×3 k-mesh, 6 steps) on 4 vCPUs (Intel Xeon).", "r²SCAN+rVV10 single point with band energies (12 atoms, 3×3×3 k-mesh, bands at 35 k-points): 5 s on 16 vCPUs (AMD EPYC 9R45).", "r²SCAN+rVV10 single point with band energies (12 atoms, 3×3×3 k-mesh, bands at 3 k-points): 28 s on 4 vCPUs (AMD EPYC 7R43).", "r²SCAN+rVV10+SOC single point with band energies (12 atoms, 3×3×3 k-mesh, bands at 7 k-points): 25 s on 4 vCPUs (Intel Xeon Platinum 8488C).", "Together these used 9.0 vCPU-minutes."]}}